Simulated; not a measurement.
{"formula": "BaSrTiS4", "space_group": "P2_1/m", "property": "quasiparticle band gap", "method": {"name": "G₀W₀ from r²SCAN, without phonons or spin–orbit coupling, but for the values that name the coupling", "program": "dft", "known_error": "In our tests on nine chalcogenides, nitrides and silicides of early transition metals, G₀W₀ from r²SCAN missed the measured gap by 0.15 eV on average, and was usually too wide."}, "notes": ["For the gap with spin–orbit coupling, each band edge is moved as the coupling moves it in r²SCAN.", "Excitons absorb light below this gap: by some tens of meV in a covalent semiconductor, by up to several tenths of an eV in an oxide, and by 1 to 4 eV where molecular ions or separate groups, such as NO₂⁻ or VO₄³⁻, hold them.", "The DFT code gives the quasiparticle levels, and our own scripts extrapolate them in plane waves and k-points and interpolate them onto a denser mesh of k-points.", "Coordinates of k are in the reciprocal axes of the conventional cell."], "structure": {"cell": {"a": 6.799, "b": 6.709, "c": 8.652, "beta": 108.51}, "sites": [["Ba", "2e", 0.2219, 0.25, 0.4296], ["Sr", "2e", 0.2805, 0.25, 0.9515], ["Ti", "2e", 0.7203, 0.25, 0.8062], ["S", "2e", 0.902, 0.25, 0.0715], ["S", "2e", 0.9188, 0.25, 0.6399], ["S", "4f", 0.503, 0.0059, 0.2508]], "relaxed_in": "r²SCAN+rVV10", "starting_structure": "a calculated one from the Alexandria database"}, "values": {"band_gap_eV": 3.71, "gap_type": "direct, or nearly so", "valence_top_at": "zone-boundary point k = (0.5, 0, 0)", "conduction_bottom_at": "zone-boundary point k = (0.5, 0, 0)", "least_direct_gap_eV": 3.71, "numerical_error_eV": 0.1, "quasiparticle_weight_at_valence_top": 0.76, "quasiparticle_weight_at_conduction_bottom": 0.77, "gap_between_the_same_states_in_r²SCAN_eV": 2.56, "gap_between_the_same_states_with_bare_exchange_eV": 10.1, "band_gap_with_spin_orbit_eV": 3.71, "least_direct_gap_with_spin_orbit_eV": 3.71}, "ground_state": {"method": "r²SCAN+rVV10", "program": "dft", "energy_above_hull_meV_per_atom": 20, "band_gap_eV": 2.5, "magnetic_order": "none"}, "notes_on_the_results": {"notes": ["G₀W₀ starts from r²SCAN without rVV10, whose gap on this structure is 2.52 eV.", "Other k-points, in another valley or along a flat band, lie so near an edge in energy that whether the gap is direct is too close to tell. Taken at face value, the valence band is about as high at Γ as at the zone-boundary point k = (0.5, 0, 0), and the conduction band is 0.06 eV higher at a point near k = (0.23, 0, 0.06) than at the zone-boundary point k = (0.5, 0, 0).", "On 16 k-points, with the screening and the empty bands cut off at 100 eV, G₀W₀'s gap is an unconverged 3.75 eV. Extrapolating the mesh, from 8 and 16 points, changes that by +0.01 eV. Extrapolating the basis, by runs with harder PAW files and cutoffs of up to 260 eV on a coarser mesh, and by a remainder that is fitted to higher cutoffs in small cells, changes it by −0.04 eV. The numerical error is about ±0.10 eV, mostly from carrying the basis's effect from the coarser mesh to the edge states.", "Spin–orbit coupling changes r²SCAN's gap by under 0.02 eV."]}, "run_times": {"this_property": ["G₀W₀@r²SCAN quasiparticle energies with their ground state, 4 runs (14 atoms): from 17 s (2 k-points, 906 bands, 100 eV screening cutoff) to 78 s (2 k-points, 1,857 bands, 165 eV screening cutoff) on 4 vCPUs (Intel Xeon), summing to 3.1 min.", "G₀W₀@r²SCAN quasiparticle energies with their ground state, 2 runs (14 atoms): 36 s (16 k-points, 906 bands, 100 eV screening cutoff) and 3.9 min (2 k-points, 3,619 bands, 260 eV screening cutoff) on 16 vCPUs.", "r²SCAN+rVV10 single point with band energies, 2 runs (14 atoms, 24 k-points): 11 s (bands at 3 k-points) and 25 s (bands at 5 k-points) on 4 vCPUs (Intel Xeon).", "r²SCAN single point, 2 runs (14 atoms): 10 s (24 k-points) and 26 s (96 k-points) on 4 vCPUs (AMD EPYC).", "r²SCAN single point with band energies (14 atoms, 24 k-points, bands at 85 k-points): 18 s on 16 vCPUs (AMD EPYC).", "r²SCAN single point with band energies, 2 runs (14 atoms, 24 k-points): 13 s (bands at 10 k-points) and 18 s (bands at 28 k-points) on 4 vCPUs (AMD EPYC).", "r²SCAN+SOC single point with band energies (14 atoms, 24 k-points, with a search for the band edges over many further k-points): 15 s on 16 vCPUs (AMD EPYC).", "r²SCAN single point with band energies (14 atoms, 24 k-points, bands at 5 k-points): 23 s on 4 vCPUs (Intel Xeon).", "Together these used 1.7 vCPU-hours."]}}